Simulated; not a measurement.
{"series": "Al(CH3)3* → Al(CH3)2* + CH3* on Ru(0001)", "what_changes": "the layer that covers the face", "about": "These values are gathered from the members' own records, and the series may have further members that aren't given here. A pair of members is compared in the methods that have both. The methods disagree on it if two put it in opposite orders, each by more than any stated margin, and it's otherwise too close to tell if one is within that margin. Signs are counted likewise. A percentage is null where the mean size is within the margin. Agreement between methods doesn't show that they're right.", "quantities": [{"quantity": "the top above the free molecule, in eV", "methods_and_checks": ["Plane-wave PAW DFT. rev-vdW-DF2 made the structures and vibrations, from starts that learned potentials proposed, and r²SCAN+rVV10, optB88-vdW and RPBE are single points on those structures. optB88-vdW is close kin to rev-vdW-DF2, so their agreement shows little. RPBE has no dispersion, so it binds large fragments too weakly, to the slab and to each other. A star marks what is adsorbed. Energies are electronic, with no zero-point energy unless they say so. PET-MAD ran with D3 dispersion. A covered cell keeps its whole layer, and no barrier to getting through that is counted. Against 15 barriers of small molecules on Ru, Rh, Ir and NiAl, derived from measurements (three are those of functionals that match molecular beams, one of them RPBE), the mean absolute error was 0.41 eV (46% of the mean size) in rev-vdW-DF2, 0.50 (55%) in r²SCAN+rVV10, 0.35 (39%) in optB88-vdW and 0.16 (18%) in RPBE. On average rev-vdW-DF2 put the 7 from the gas 0.56 eV (77%) too low, the 5 splittings on the surface 0.29 eV (31%) too low and the 3 recombinations 0.28 eV (22%) too high. In rev-vdW-DF2, 29 differences between them of over 0.2 eV (0.87 on average) were 58% off, and 86% had the right sign. So rev-vdW-DF2 missed our pass mark (0.2 eV and 25%, with differences under 50% off and 85% right in sign). RPBE met it. Trends between faces are barely tested. No measured case had a halogen, a precursor or a large ligand, or was on Mo or a silicide. That check is of clean faces. Among spectators only two values were checked, water's binding among O on Ru and CO's barrier to burning among O on Rh (with 0.44 of a layer, against the measured 0.5), and the mean absolute error was 0.18 eV (20% of the mean size) in rev-vdW-DF2, 0.33 (37%) in r²SCAN+rVV10, 0.18 (21%) in optB88-vdW and 0.27 (30%) in RPBE. These are too few for a pass."], "members": [{"member": "hfac*, 2 in the cell, or 1.3 a nm² (hfac is hexafluoroacetylacetonate, C5HO2F6)", "note": "On the lowest proposed path DFT found no saddle, and its start relaxed straight to the products. Its own record lists doubts.", "r²SCAN+rVV10": -2.76, "optB88-vdW": -2.32, "RPBE": -0.69}, {"member": "acac*, 4 in the cell, or 2.5 a nm² (acac is acetylacetonate, C5H7O2)", "note": "The saddle's mode hardly changes the reacting Al–C distance, so it's mainly another motion, such as a turn, a slide or an approach to the slab. Its own record lists doubts.", "r²SCAN+rVV10": -0.99, "optB88-vdW": -1.07, "RPBE": 0.28}, {"member": "Me-amd*, 5 in the cell, or 3.1 a nm² (Me-amd is N,N'-dimethylacetamidinate, C4H9N2)", "note": "On the lowest proposed path DFT found no saddle, and its start relaxed straight to the products. Its own record lists doubts.", "r²SCAN+rVV10": -1.39, "optB88-vdW": -0.82, "RPBE": 1.87}, {"member": "CH3*, 6 in the cell, or 5.9 a nm²", "note": "Its own record lists doubts. ", "rev-vdW-DF2": -0.82, "r²SCAN+rVV10": -1.06, "optB88-vdW": -0.91, "RPBE": 0.91}, {"member": "Cl*, 6 in the cell, or 5.9 a nm²", "note": "Its own record lists doubts.", "rev-vdW-DF2": -1.1, "r²SCAN+rVV10": -1.31, "optB88-vdW": -1.15, "RPBE": 0.61}, {"member": "F*, 12 in the cell, or 11.8 a nm²", "note": "On the lowest proposed path DFT found no saddle, and its start relaxed straight to the products. Its own record lists doubts.", "rev-vdW-DF2": -1.8, "r²SCAN+rVV10": -1.99, "optB88-vdW": -1.97, "RPBE": -0.5}, {"member": "Al*, 14 in the cell, or 13.8 a nm²", "note": "Its own record lists doubts.", "r²SCAN+rVV10": -0.71, "optB88-vdW": -0.47, "RPBE": 0.3}]}]}